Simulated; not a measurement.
{"formula": "Ga4SiO8", "space_group": "C2/m", "property": "point defect", "of": {"defect": "Si on Ga's site", "site": ["Ga", "4i", 0.461, 0, 0.2774]}, "method": {"name": "DD-RSH-CAM supercell at one k-point, with the atoms held where r²SCAN left them after a search in PBEsol, and corrected for its size", "program": "VASP 6.6.1, with our DFT code for the band gap and the permittivities, and pydefect 0.10.1 for the correction"}, "notes": ["Charges from +1 to −1 were calculated, in a supercell of 78 atoms whose images lie 9.6 Å apart. There, at one mean-value k-point, away from Γ, VASP relaxed twelve defect structures with PBEsol, and then, with r²SCAN, the best at each charge that the defect held. A relaxation stops, often at its first step in the second functional, once it is predicted to gain under 4 meV more in the first or 8 meV in the second, and that gain is counted. One that runs out of steps may have up to 50 meV left. The size correction (after Kumagai and Oba) uses a static permittivity of 8.8 to 12.5 by axis. Of two sites it is on the one that is lowest at a charge of +1, by 0.54 eV in PBEsol. Its other charges were started only there, and on another site its levels may differ.", "Only the nearest neighbours are listed, so longer bonds may be left out.", "The remaining notes are on the crystal's structure and ground state.", "The gap in r²SCAN is typically 20 to 30% too narrow, by our tests."], "caution": "Some of these results are doubtful; see the notes after them.", "structure": {"cell": {"a": 12.291, "b": 2.942, "c": 9.311, "beta": 126.2}, "sites": [["Ga", "4i", 0.2435, 0, 0.6434], ["Ga", "4i", 0.461, 0, 0.2774], ["Si", "2a", 0, 0, 0], ["O", "4i", 0.1156, 0, 0.7031], ["O", "4i", 0.1523, 0, 0.2066], ["O", "4i", 0.3544, 0, 0.5367], ["O", "4i", 0.4447, 0, 0.0681]], "relaxed_in": "r²SCAN", "starting_structure": "a calculated one from the Alexandria database"}, "values": {"host_band_gap_eV": 6.32, "stable_charges": [1, 0], "transition_levels": [{"charges": "+1/0", "above_valence_band_eV": 6.28, "below_conduction_band_eV": 0.04, "kind": "shallow donor"}]}, "ground_state": {"method": "r²SCAN", "program": "our DFT code", "energy_above_hull_meV_per_atom": 65, "magnetic_order": "none"}, "notes_on_the_results": {"notes": ["VASP then ran DD-RSH-CAM on three of the defect's structures and on the perfect cell, with the atoms held. Those are the states that were stable in r²SCAN or might become so, and the hybrid hasn't tested any other charge. The valence-band top is the perfect cell's highest level, moved by r²SCAN's step from its k-point to the true top, and the gap of 6.3 eV is DD-RSH-CAM's by our DFT code. DD-RSH-CAM's share of exact exchange falls from 100% at short range to 29% at long range, which is the inverse of the crystal's electronic permittivity, and is half way between at 0.3 Å.", "As the Fermi level rises through the gap, the defect's charge goes from +1 to 0. (+1/0) is shallow: no deeper state of its electron was found, and a hydrogen-like model with a calculated band mass of 0.32 free-electron masses binds it by roughly 0.04 eV. No negative state was found to be stable in the gap (though the crossing (+1/−1) lies only 0.36 eV inside the conduction band).", "Counting from the valence-band top, the study from r²SCAN's energies, in HSE06's gap of 4.6 eV, has (+1/0) shallow, about 0.04 eV from the conduction-band bottom by a hydrogen-like model.", "At a charge of +1, it has 4 O at 1.64 to 1.67 Å, where Ga had 4 O at 1.81 to 1.87 Å.", "In DD-RSH-CAM some of the charge is in a band at a charge of 0, so that state is left out.", "At a charge of −1 the extra electrons spread widely from each of the search's usual starting structures that settled in PBEsol, whose conduction band lies too low. So four distorted starting structures were relaxed again at a k-point where that band lies 0.96 eV higher. The lowest structure that kept those electrons localised was relaxed in r²SCAN at the usual k-point, and kept them there too.", "These further numbers aren't settled. A state at a charge of 0 isn't counted, since some of the charge is in a band. If it is counted, then by DD-RSH-CAM's own states, at +1, 0 and −1, (+1/0) lies 0.01 eV inside the conduction band. The energy of so spread an electron depends on the cell. At its one k-point, the perfect crystal's lowest empty level lies 0.80 eV above the conduction-band bottom, and the electron gains up to 0.55 eV by exchange with itself.", "A shallow level's depth isn't the hybrid's own, since the model takes its mass and permittivity from the study in r²SCAN. In our tests on nine oxides of Zn, Cd or main-group metals, DD-RSH-CAM's gap was always wider than the measured one, by 0.7 eV on average. So this gap may be too wide, and levels may lie nearer one edge or both than is given."], "on_the_method": {"known_error": "This sort of defect wasn't checked systematically, but donors' levels deeper than 0.1 eV were 0.4 eV from measured ones on average, and anion vacancies' 0.2 eV."}}, "run_times": {"this_property": ["Our DFT code, r²SCAN DFPT permittivity and Born charges with their ground state (13 atoms, 81 k-points, further k-points of its own for the field's response): 27 s on 16 vCPUs (AMD EPYC).", "Our DFT code, RPA@r²SCAN dielectric matrix at one q-point with its ground state (13 atoms, 3 k-points, 1,219 empty bands, 150 eV screening cutoff): 12 s on 16 vCPUs (AMD EPYC).", "Our DFT code, DD-RSH-CAM single point (13 atoms, 48 k-points): 36 s on 16 vCPUs (Intel Xeon).", "Our DFT code, DD-RSH-CAM's screened stand-in single point with band energies (13 atoms, 48 k-points, bands at 1 k-point): 39 s on 16 vCPUs (AMD EPYC).", "Our DFT code, r²SCAN single point (13 atoms, 81 k-points): 6 s on 4 vCPUs (AMD EPYC).", "Our DFT code, HSE06 single point with band energies (13 atoms, 48 k-points, bands at 1 k-point): 34 s on 16 vCPUs (AMD EPYC).", "Our DFT code, r²SCAN single point with band energies (13 atoms, 144 k-points, bands at 4 k-points): 9 s on 4 vCPUs (AMD EPYC).", "Our DFT code, r²SCAN DFPT Γ-point phonons, permittivity and Born charges with their ground state (13 atoms, 81 k-points, further k-points of its own for the field's response): 24 s on 16 vCPUs (AMD EPYC).", "pydefect, finite-size charge corrections, 14 runs: 2 to 3 s each on 4 vCPUs (AMD EPYC), summing to 32 s.", "Its runs, timed or not, include those on the perfect crystal, and the semilocal search for the defect's structures."]}}